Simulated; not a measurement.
{"formula": "LaZn2Ge2", "space_group": "P4/nmm", "property": "relaxed structure and formation energy", "method": {"name": "r²SCAN", "program": "dft", "known_error": "On alloys and other crystals with few anions or none in our tests, it missed measured formation enthalpies by 0.05 eV per atom and volumes by 1.5% on average. Its competing phases and elements may have used any of our builds. Put on one zero, their energies agreed within 0.13 meV per atom in nine of ten, but about one magnetic run in fifty ended in another state."}, "notes": ["A learned potential took the relaxation's first steps, and DFT finished it. No distortion of lower symmetry was looked for, except any that an order of spins or orbitals brings, so the crystal may be unstable against one.", "The hull is built from a list of measured and predicted phases of these elements, in the same method. Most of those were relaxed by a learned potential and then loosely by DFT, which in a few left the potential's cell as it was.", "The states at the Fermi level are averaged over about 0.1 eV.", "A label such as Zn1 counts that element's sites, in the structure's order.", "The formation energy is relative to double hcp La, hcp Zn and diamond Ge."], "structure": {"origin_choice": 2, "cell": {"a": 4.467, "c": 9.967}, "sites": [["La", "2c", 0.25, 0.25, 0.2551], ["Zn", "2a", 0.75, 0.25, 0], ["Zn", "2c", 0.25, 0.25, 0.6233], ["Ge", "2b", 0.75, 0.25, 0.5], ["Ge", "2c", 0.25, 0.25, 0.8681]], "relaxed_in": "r²SCAN", "before_relaxation": {"source": "a calculated one from the Alexandria database", "space_group": "P4/nmm", "origin_choice": 2, "cell": {"a": 4.495, "c": 10.047}, "sites": [["La", "2c", 0.25, 0.25, 0.2542], ["Zn", "2a", 0.75, 0.25, 0], ["Zn", "2c", 0.25, 0.25, 0.624], ["Ge", "2b", 0.75, 0.25, 0.5], ["Ge", "2c", 0.25, 0.25, 0.8681]]}}, "values": {"formation_energy_eV_per_atom": -0.51, "energy_above_hull_meV_per_atom": 28, "cohesive_energy_eV_per_atom": 3.44, "band_gap_eV": 0.0, "states_at_fermi_level_per_eV_per_atom": 0.25, "unenhanced_sommerfeld_coefficient_mJ_per_K2_per_mol_of_atoms": 0.58, "density_g_per_cm3": 6.93, "volume_Å3_per_atom": 19.89, "magnetic_order": "none", "dimensions_of_bonding": 3, "is_polar": false, "nearest_neighbours_Å": {"Zn–Ge": 2.44, "La–Ge": 3.31}, "neighbours": {"La": "8 Ge (4 at 3.31 and 4 at 3.39 Å) and 8 Zn at 3.38 Å [1 more Ge at 3.86 Å]", "Zn1": "4 Ge at 2.59 Å, 4 Zn at 3.16 Å and 4 La at 3.38 Å", "Zn2": "5 Ge (1 at 2.44 and 4 at 2.55 Å) and 4 La at 3.38 Å", "Ge1": "4 Zn at 2.55 Å, 4 Ge at 3.16 Å and 4 La at 3.31 Å", "Ge2": "5 Zn (1 at 2.44 and 4 at 2.59 Å) and 4 La at 3.39 Å [1 more La at 3.86 Å]"}, "lowest_mixture_of_other_formulas": [{"formula": "La2Zn6Ge3", "space_group": "P-62m", "share_of_atoms": 0.4, "formation_energy_eV_per_atom": -0.513, "structure_is_from": "the Materials Project"}, {"formula": "La2Zn3Ge6", "space_group": "Cmcm", "share_of_atoms": 0.4, "formation_energy_eV_per_atom": -0.484, "structure_is_from": "the Materials Project"}, {"formula": "La3Zn4Ge4", "space_group": "Immm", "share_of_atoms": 0.2, "formation_energy_eV_per_atom": -0.694, "structure_is_from": "OQMD"}], "energy_above_that_mixture_meV_per_atom": 28}, "notes_on_the_results": {"notes": ["Another structure of this formula, one from Alexandria in space group I4/mmm, lies 6 meV per atom below the crystal. That structure has a formation energy of −0.516 eV per atom and 19.9 Å³ per atom, and is listed with 5 atoms in its primitive cell. On its own mesh of k-points, that structure's gap is zero in r²SCAN.", "No lower state came from starting with parallel spins."]}, "run_times": {"relaxation_and_ground_state": ["The learned potential PET-MAD, first guess at the structure, which DFT may not use (10 atoms): 13 s on 4 vCPUs (Intel Xeon).", "r²SCAN single point, 5 runs (10 atoms): from 12 s (192 k-points, light settings) to 19 s (432 k-points) on 4 vCPUs (AMD EPYC), summing to 77 s.", "r²SCAN relaxation (10 atoms, 196 k-points, 6 steps): 25 s on 4 vCPUs (AMD EPYC).", "r²SCAN single point with band energies (10 atoms, 256 k-points, bands at 115 k-points): 7 s on 16 vCPUs (AMD EPYC).", "Together these used 9.5 vCPU-minutes."]}}